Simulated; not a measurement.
{"formula": "AuCr(SO4)2", "space_group": "C2/m", "property": "phonon spectrum", "method": {"name": "harmonic phonons by finite displacements in r²SCAN+U", "program": "Our DFT code for the forces and phonopy 4.13 for the interpolation, with our own scripts for the force constants and sums", "known_error": "In our tests of r²SCAN, 11 of 136 crystals with a measured structure had an imaginary mode, and in 7 crystals whose lowest mode was at 20i to 73i cm⁻¹, VASP's lay within 9 cm⁻¹ of it."}, "notes": ["The force constants are from frozen waves at 8 distinct wavevectors, on a superlattice that is at least 9 Å across.", "Its magnetic state has less symmetry than its space group, as has any distortion that comes with it, which can split modes, and where it makes two kinds of one named point, the softer is listed.", "The LO–TO splitting is from Born charges and ε∞ found by perturbation theory in our DFT code with PBEsol+U, on the crystal as relaxed in PBEsol+U, with a U of 2.8 eV on Cr, so the longitudinal modes and the highest frequency are less sure than the rest.", "The optical frequencies at Γ are without the shift of the longitudinal modes.", "The zone's boundary is listed only where a wave doubles the cell.", "The dispersion's lines are in the reciprocal axes of the conventional cell, and run from Γ up to the wave that doubles the primitive cell. A point with * is interpolated, which is least sure for the lowest branches, and can make a real mode imaginary. At ζ = 0 the longitudinal modes have their shift for that direction. On a superlattice under 10 Å across, a low mode with * can be off by half or more, as one was in our test of HfVGe. The moments make some equivalent directions unlike. Each line is only one of those, and its indices don't say which.", "A negative frequency is an imaginary one.", "Wavevectors q are in the reciprocal axes of the conventional cell.", "The values leave out spin–orbit coupling.", "The remaining notes are on the crystal's structure and ground state.", "In our tests on oxides, the gap in r²SCAN with a U missed measured ones by 0.5 eV on average, and was about as often too wide as too narrow.", "With spin–orbit coupling a gap in r²SCAN+U is usually too narrow, so it needn't be nearer the real one than the gap without.", "r²SCAN+U can choose the wrong magnetic order, or give one to a crystal that really has none."], "caution": "Some of these results are doubtful; see the notes after them.", "values": {"has_imaginary_modes": true, "most_imaginary_frequency_cm-1": -93, "most_imaginary_at": "q = (1, 0, 0)", "highest_frequency_cm-1": 1242, "optical_frequencies_at_gamma_cm-1": [-91, 68, 82, 95, 135, 146, 162, 196, 208, 225, 272, 301, 334, 342, 409, 456, 463, 471, 481, 565, 572, 572, 596, 681, 686, 1051, 1051, 1067, 1068, 1093, 1112, 1129, 1226], "highest_longitudinal_frequency_at_gamma_cm-1": 1230, "frequencies_at_zone_boundary_cm-1": {"q = (1, 0, 0)": [-93, 28, 48, 75, 86, 123, 150, 160, 167, 210, 218, 231, 235, 253, 299, 302, 320, 406, 444, 447, 482, 485, 568, 569, 576, 590, 672, 707, 1055, 1057, 1057, 1074, 1115, 1153, 1161, 1242], "q = (0, 0, 1/2)": [-84, 20, 46, 50, 54, 87, 91, 98, 166, 169, 190, 217, 240, 241, 298, 333, 354, 424, 464, 470, 472, 473, 564, 572, 574, 596, 686, 696, 1051, 1057, 1066, 1068, 1093, 1112, 1223, 1227], "q = (1, 0, 1/2)": [-82, 48, 53, 86, 94, 114, 143, 162, 173, 180, 221, 231, 232, 256, 294, 297, 337, 401, 443, 464, 465, 485, 565, 567, 580, 592, 677, 704, 1054, 1057, 1058, 1073, 1132, 1145, 1159, 1235], "q = (1/2, 1/2, 1/2)": [-64, 49, 50, 90, 118, 128, 131, 164, 180, 193, 215, 238, 247, 268, 300, 305, 307, 392, 454, 461, 478, 486, 559, 577, 577, 595, 678, 690, 1049, 1053, 1068, 1095, 1106, 1127, 1175, 1239], "q = (1/2, 1/2, 0)": [-28, 46, 64, 87, 102, 136, 142, 144, 187, 188, 217, 229, 242, 284, 290, 306, 315, 390, 445, 469, 477, 484, 556, 579, 580, 594, 675, 693, 1046, 1054, 1066, 1095, 1102, 1141, 1172, 1241]}, "dispersion_cm-1": {"(ζ, 0, 0)": {"ζ = 0": [-91, 0, 0, 0, 68, 82, 97, 135, 146, 162, 196, 208, 225, 272, 301, 342, 376, 413, 456, 463, 471, 485, 567, 571, 572, 598, 681, 686, 1051, 1058, 1067, 1068, 1112, 1128, 1208, 1226], "ζ = 1/2*": [-89, 37, 45, 57, 86, 96, 99, 151, 177, 183, 201, 222, 223, 238, 300, 331, 372, 391, 452, 459, 480, 480, 561, 563, 578, 601, 674, 704, 1054, 1055, 1062, 1070, 1114, 1139, 1186, 1238], "ζ = 1": [-93, 28, 48, 75, 86, 123, 150, 160, 167, 210, 218, 231, 235, 253, 299, 302, 320, 406, 444, 447, 482, 485, 568, 569, 576, 590, 672, 707, 1055, 1057, 1057, 1074, 1115, 1153, 1161, 1242]}, "(0, ζ, 0)": {"ζ = 0": [-91, 0, 0, 0, 68, 82, 98, 135, 146, 162, 197, 208, 225, 272, 334, 342, 363, 411, 456, 471, 472, 481, 568, 571, 572, 596, 681, 687, 1051, 1067, 1068, 1092, 1112, 1127, 1174, 1226], "ζ = 1/2*": [-71, 48, 57, 87, 107, 146, 149, 169, 186, 194, 197, 224, 246, 272, 288, 309, 358, 359, 449, 468, 476, 482, 558, 574, 581, 592, 672, 696, 1041, 1053, 1069, 1104, 1110, 1142, 1173, 1229], "ζ = 1": [-93, 28, 48, 75, 86, 123, 150, 160, 167, 210, 218, 231, 235, 253, 299, 302, 320, 406, 444, 447, 482, 485, 568, 569, 576, 590, 672, 707, 1055, 1057, 1057, 1074, 1115, 1153, 1161, 1242]}, "(0, 0, ζ)": {"ζ = 0": [-91, 0, 0, 0, 69, 82, 95, 140, 146, 162, 196, 208, 225, 272, 301, 336, 342, 422, 456, 463, 471, 488, 569, 571, 572, 599, 681, 695, 1051, 1057, 1067, 1068, 1094, 1112, 1220, 1226], "ζ = 1/4*": [-89, 12, 26, 51, 62, 72, 90, 124, 160, 164, 193, 213, 229, 260, 300, 334, 349, 423, 461, 463, 470, 483, 565, 572, 574, 597, 684, 696, 1051, 1057, 1067, 1068, 1093, 1112, 1222, 1227], "ζ = 1/2": [-84, 20, 46, 50, 54, 87, 91, 98, 166, 169, 190, 217, 240, 241, 298, 333, 354, 424, 464, 470, 472, 473, 564, 572, 574, 596, 686, 696, 1051, 1057, 1066, 1068, 1093, 1112, 1223, 1227]}}, "density_of_states": {"bin_width_cm-1": 100, "percent_of_modes": [10, 16, 12, 9, 11, 11, 5, 1, 0, 0, 11, 8, 3], "percent_imaginary": 2.9}, "mean_frequency_cm-1": null, "zero_point_energy_meV_per_atom": null, "vibrational_entropy_J_per_K_mol_atoms": null, "isochoric_heat_capacity_J_per_K_mol_atoms": null}, "structure": {"cell": {"a": 8.336, "b": 5.16, "c": 8.031, "beta": 100.57}, "sites": [["Au", "2a", 0, 0, 0], ["Cr", "2c", 0, 0, 0.5], ["S", "4i", 0.3206, 0, 0.3039], ["O", "4i", 0.2138, 0, 0.4304], ["O", "4i", 0.2352, 0, 0.127], ["O", "8j", 0.0736, 0.2673, 0.6729]], "relaxed_in": "r²SCAN+U (U = 1 eV on Cr)", "starting_structure": "a calculated one from the Alexandria database"}, "ground_state": {"method": "r²SCAN+U", "program": "our DFT code", "energy_above_hull_meV_per_atom": 63, "magnetic_order": "antiferromagnetic"}, "notes_on_the_results": {"notes": ["There are imaginary modes at 8 of the 8 wavevectors that were calculated. The lowest calculated mode is 93i cm⁻¹ at the zone-boundary point q = (1, 0, 0). It has 98% of its kinetic energy on O. O moves furthest. So the crystal would distort at 0 K, unless zero-point motion prevents it. Heat can make such a structure stable, which harmonic phonons can't show.", "The sums over the modes don't count as values, since they need every mode to be real. With every imaginary mode, which is 2.9% of all, taken as a real one of the same size, the sums over the zone give a mean frequency of 495 cm⁻¹, a zero-point energy of 92.1 meV per atom, and at 298 K an entropy of 18.9 and a heat capacity of 16.2 J/(K·mol of atoms). The lowest gap in the spectrum runs from 432 to 443 cm⁻¹.", "The forces are those of its calculated antiferromagnetic order at 0 K."]}, "run_times": {"this_property": ["Our DFT code, r²SCAN+U single point, 178 runs (spin-polarised): from 11 s (24 atoms, 72 k-points) to 1.9 min (48 atoms, 36 k-points) on 16 vCPUs, summing to 2.3 h.", "Our DFT code, PBEsol+U single point, 2 runs (24 atoms, spin-polarised): 10 s (32 k-points) and 20 s (128 k-points) on 16 vCPUs.", "Our DFT code, PBEsol+U relaxation, 2 runs (24 atoms, spin-polarised): 14 s (36 k-points, 2 steps) and 20 s (32 k-points, 13 steps) on 16 vCPUs (Intel Xeon).", "Our DFT code, PBEsol+U single point with band energies, 2 runs (24 atoms, 128 k-points, spin-polarised): 22 s (bands at 38 k-points) and 52 s (bands at 137 k-points) on 16 vCPUs (Intel Xeon).", "Our DFT code, PBEsol+U DFPT permittivity and Born charges with their ground state (24 atoms, 54 k-points, further k-points of its own for the field's response, spin-polarised): 60 s on 16 vCPUs (AMD EPYC).", "phonopy, phonon spectrum and thermal properties from given force constants (12 atoms): 7 s on 4 vCPUs (AMD EPYC).", "phonopy, phonon density of states from given force constants (12 atoms): 4 s on 4 vCPUs (AMD EPYC).", "phonopy, phonon dispersion from given force constants (12 atoms): 2 s on 4 vCPUs (AMD EPYC).", "Together these used 38 vCPU-hours."]}}